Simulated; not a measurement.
{"formula": "La5ZnTe4", "space_group": "I4/m", "property": "optical response and colour of a metal", "method": {"name": "r²SCAN+rVV10", "program": "dft", "known_error": "In our tests on 21 metals, its reflectance near 633 nm missed the measured one by 4 percentage points in the median, but by 19 to 28 in copper, TiN and AuAl₂, and in an earlier test by 38 in VN."}, "notes": ["The spectrum is that of independent particles, without local fields or spin–orbit coupling. The free electrons' damping isn't calculated, but taken as 0.1 eV. The transitions between bands are smeared by 0.1 eV, and their lifetimes, which would smooth peaks and dips, are left out.", "A reflectance is a flat surface's at normal incidence, and the colour is that of its mirror reflection in daylight. They and ε are means over polarisations. The film is free-standing and has that mean ε, and the sunlight is AM1.5G. The sphere is far smaller than the wavelength, and a value for a range is a mean over photon energy. The dip is the lowest clear local minimum from 390 to 750 nm, and its place is only rough.", "r²SCAN+rVV10 misplaces the f levels of La, so the transitions from or to them are unreliable.", "The lowest plasmon is taken as the first energy at which ε₁ rises through zero with an ε₂ under 2, or under 5 if that zero is sharp. The strongest peak of energy loss can lie far higher. Over 8 eV ε₁ often grazes zero, so the plasmon can be many eV wide, and another zero could have counted. Its energy hasn't been tested against measurement."], "structure": {"cell": {"a": 10.152, "c": 6.431}, "sites": [["La", "2a", 0, 0, 0], ["La", "8h", 0.2103, 0.4018, 0], ["Zn", "2b", 0, 0, 0.5], ["Te", "8h", 0.0951, 0.6968, 0]], "relaxed_in": "r²SCAN+rVV10", "starting_structure": "a calculated one from the Alexandria database"}, "values": {"unscreened_plasma_energy_of_free_electrons_eV": 2.05, "least_unscreened_plasma_energy_over_polarisations_eV": 1.88, "polarisation_of_plasmon_and_onset": "across c", "lowest_plasmon_eV": 10.66, "interband_onset_eV": null, "reflectance_percent": {"450 nm": 21, "550 nm": 21, "633 nm": 35, "650 nm": 37}, "permittivity_at_633_nm": {"ε1": -0.77, "ε2": 5.4}, "dip_in_reflectance": {"wavelength_nm": 510, "reflectance_percent": 17}, "interband_ε2": {"0.5 eV": 41, "0.75 eV": 40, "1 eV": 26, "1.25 eV": 14, "1.5 eV": 9.7, "2 eV": 4.9, "3 eV": 5.0, "5 eV": 7.5}, "plasmonic_quality_−ε1/ε2_at_633_nm": 0.14, "colour_CIELAB": {"L*": 56, "a*": 16, "b*": 5, "C*": 16}, "sunlight_absorbed_by_an_opaque_piece_percent": 57, "daylight_through_a_10_nm_film_percent": 66, "width_of_hyperbolic_range_eV": 0.0, "absorption_of_a_small_sphere_in_water_um2_per_um3": {"400 to 700 nm": 20, "700 to 1350 nm": 13}, "mean_interband_ε2_from_800_to_2500_nm": 26}, "ground_state": {"method": "r²SCAN+rVV10", "program": "dft", "energy_above_hull_meV_per_atom": 11, "magnetic_order": "none"}, "notes_on_the_results": {"notes": ["The free electrons' plasma energy is 2.05 eV (2.1 across c and 1.9 along c). The plasmon is given for light polarised across c, where the crystal conducts best. That polarisation's ε₁ first rises through zero at 0.44 eV, but with an ε₂ of 47 that is too damped to count as a plasmon. The lowest zero that is sharp, or has little loss, is the plasmon at 10.66 eV.", "Up to 8 eV, the mean ε₂ of the transitions between bands has a local peak of 9.1 at 4.6 eV. For light polarised across c, the ε₂ of the transitions between bands is already over 1 at 0.3 eV, the lowest energy that is looked at, so no onset is given. A clear window, in which it stays under 1 just above the plasmon, is looked for only where the plasmon lies under 5 eV.", "At 633 nm, by axis, ε is 0.16 + 5.0i across c and −2.6 + 6.2i along c. Depending on the polarisation, it reflects 30% across c and 46% along c, a contrast of 16 points.", "Between 0.5 and 5 eV, a small sphere of it in water absorbs with its most prominent peak at 2.04 eV, where its cross-section for each volume is 31 μm² per μm³ and ε is −2.1 + 4.6i for the polarisation that absorbs most. By 5 eV that cross-section has risen further, to 47. The sphere's plasmon needs ε₁ near −3.5 and a small ε₂.", "From 1.94 eV to 2.19 eV, ε₁ is negative for one polarisation and positive for another, and that is the widest of several such stretches. But to count as hyperbolic it has to be larger in size than ε₂ in both, and no such range is 0.05 eV wide. Within that stretch it comes nearest at 2.10 eV, where ε is 1.4 + 4.5i across c and −1.2 + 3.8i along c."]}, "run_times": {"this_property": ["r²SCAN+rVV10 single point with independent-particle optics (10 atoms, 180 k-points, 90-point k-mesh for the optics, 216 bands, k·p interpolation between the k-points): 2.2 min on 4 vCPUs (AMD EPYC)."]}}